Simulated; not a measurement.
{"subject": "Segregation of Cl in place of Al to the Σ3 (112)[1-10] symmetric tilt boundary of IrAl (CsCl type)", "series": ["Guests in place of Al at the Σ3 (112)[1-10] symmetric tilt boundary of IrAl (CsCl type), in which the guest changes", "Cl in place of Al at the grain boundaries of IrAl (CsCl type), in which the boundary changes"], "method": "Plane-wave PAW r²SCAN, at a cutoff of 570 eV, with no spin–orbit coupling, zero-point energy or entropy. The periodic cell has 160 sites and one guest for every 0.88 nm² of the boundary, 9.9 Å from its images. Its size is fixed, and its second boundary, whose atoms are held, is 12.4 Å away. The learned potential PET-MAD proposed forms at the boundary from 30 starts. r²SCAN relaxed 3 of those forms, mostly the likeliest to be lowest. The perfect crystal, in a cell of 128 sites, was searched likewise. Throughout, the perfect crystal included, the guest replaces one Al atom. It may prefer another sort of site, which isn't compared here. A guest beside a vacancy wasn't tried, and a large one may lie lower there. Relaxations ran to 0.015 eV/Å, looser than the program's default, on 4 k-points with a Gaussian smearing of 0.25 eV. Each energy is a single point on 27 k-points, at a smearing of 0.15 eV, with a search for lower electronic states, extrapolated to no smearing. In those the program solves a few k-points and interpolates to the rest, which isn't its default, and the search's trials take a coarser mesh. The other cells' meshes are about as dense. The other methods are such single points on r²SCAN's lowest structures, scaled to their own volume of IrAl: PBEsol (390 eV, lengths × 0.9984) and RPBE (390 eV, lengths × 1.0128). Neighbours are an element's atoms up to 1.25 times as far as its nearest. A segregation energy is a form's energy less that of the guest's lowest form in the perfect crystal, so a negative one means that the boundary binds it. The perfect crystal's lowest form was also relaxed in r²SCAN in a cell of 432 sites. That changes its lowest energy by -0.22 eV in r²SCAN, and the segregation energies count from there. PBEsol and RPBE take r²SCAN's change. Whether the guest would dissolve or precipitate isn't tested.", "known_errors": "In our tests on 6 cases in conducting compounds, twice the area moved the lowest segregation energy by 0.03 eV on average (3% of the mean size, and at most 0.05 eV), and the change in the work of separation by 0.02 eV on average (2% of the mean size, and at most 0.03 eV). Harder searches on other potentials found a form over 0.05 eV lower, in the bulk or at the boundary, in 1 of 20 random cases, and on the faces in 1 of 20. The wider cells were of NiAl, RuAl and TiN, the searches were in those, ZrN and TaN, and neither had a silicide or an antisite. Perfect IrAl is barely stable against vacancies, and in r²SCAN slightly unstable. ", "lab_check": "Too few measurements could be compared to pass or fail our segregation energies in conducting compounds. Against the only one, a loosely measured free energy in NiAl, r²SCAN bound the guest too strongly, by 438% of the measured size.", "clean_boundary": {"method": "r²SCAN", "crystal": "CsCl type", "sigma": 3, "disorientation_deg": 60.0, "energy_J_m2": 0.603, "excess_volume_A": 0.17, "work_of_separation_J_m2": 4.16, "roomiest_hole_radius_A": 1.9, "roomiest_hole_radius_in_the_bulk_A": 1.67, "repeat_in_coincidence_cells": 1, "found_by": "A search of 1,282 trials on interatomic potentials, ranked by the learned PET-MAD, varied the grains' slide, the boundary's number of atoms and its repeat, at the crystal's composition. r²SCAN relaxed the lowest candidates, and this is the lowest of those that ended soundly, or the simplest that ties with it."}, "in_the_perfect_crystal": [{"form": "in place of Al", "r²SCAN": {"site_without_the_guest": {"neighbours": "8 Ir at a mean 2.59 Å and 6 Al at a mean 2.99 Å", "Voronoi_volume_A3": 13.4}, "guest_to_neighbours_A": {"Ir": [2.71, 2.71, 2.71, 2.71, 2.71, 2.71, 2.71, 2.71], "Al": [2.97, 2.97, 2.97, 2.97, 2.97, 2.97]}, "guest_Voronoi_volume_A3": 14.7, "largest_move_of_the_host_A": 0.12, "guest_Bader_charge_e": -0.51}}], "at_the_boundary": [{"form": "in place of Al, 1.3 Å from the plane", "such_places_per_nm2": 9.11, "r²SCAN": {"site_without_the_guest": {"neighbours": "7 Ir at a mean 2.60 Å and 6 Al at a mean 2.94 Å", "Voronoi_volume_A3": 13.9}, "guest_off_that_site_A": 0.59, "guest_to_neighbours_A": {"Al": [2.24], "Ir": [2.45, 2.48, 2.86, 2.88, 2.95]}, "guest_Voronoi_volume_A3": 15.3, "largest_move_of_the_host_A": 0.3, "guest_Bader_charge_e": -0.67, "segregation_energy_eV": -1.12}}, {"form": "in place of Al, on the plane (the roomiest site)", "such_places_per_nm2": 4.56, "r²SCAN": {"site_without_the_guest": {"neighbours": "8 Ir at a mean 2.65 Å and 6 Al at a mean 3.04 Å", "Voronoi_volume_A3": 14.3}, "guest_off_that_site_A": 0.86, "guest_to_neighbours_A": {"Ir": [2.34, 2.34, 2.72, 2.84, 2.84], "Al": [2.44, 2.45]}, "guest_Voronoi_volume_A3": 15.2, "largest_move_of_the_host_A": 0.3, "guest_Bader_charge_e": -0.69, "segregation_energy_eV": -0.42}}, {"form": "in place of Al, 1.7 Å from the plane (the tightest site)", "such_places_per_nm2": 9.11, "r²SCAN": {"site_without_the_guest": {"neighbours": "8 Ir at a mean 2.60 Å and 6 Al at a mean 3.00 Å", "Voronoi_volume_A3": 13.5}, "guest_off_that_site_A": 0.77, "guest_to_neighbours_A": {"Ir": [2.29, 2.38, 2.4, 2.7], "Al": [2.49, 2.86, 2.87]}, "guest_Voronoi_volume_A3": 14.5, "largest_move_of_the_host_A": 0.32, "guest_Bader_charge_e": -0.57, "segregation_energy_eV": -0.01}}], "lowest_form": {"segregation_energy_eV": {"r²SCAN": -1.12, "PBEsol": -0.77, "RPBE": -0.77}, "agreement": "The methods agree on the sign. In r²SCAN, PBEsol and RPBE the boundary binds the guest. They span 0.35 eV, or 31% of the largest."}, "cohesion": {"method": "The cell is parted at a cut whose work is within 3% of the least that was found for the clean boundary, by 13 Å of vacuum, with a dipole correction, and relaxed. The change in the work of separation is the guest's energy on the faces less that in its lowest form at the boundary (Rice and Wang's measure), so a positive one strengthens it and a negative one embrittles it. This is ideal brittle parting, with no plasticity, and it matters only as far as the guest gathers there. r²SCAN relaxed 3 of the potential's forms on the faces.", "lab_check": "Too few measurements could be compared to pass or fail our changes to cohesion in conducting compounds. r²SCAN had the right sign for 0 of 2 guests that mechanical tests find to strengthen NiAl's boundaries, or for 2 of 2 with the guest left where the cut finds it. No other compound was checked.", "with_the_guest_in_its_lowest_form_on_or_just_under_either_face": {"form": "1.8 Å beyond the outermost plane of a face that ends in Al and Ir, with one Al site left empty 2.2 Å away", "r²SCAN": {"site_without_the_guest": {"neighbours": "5 Ir at a mean 2.58 Å and 3 Al at a mean 2.93 Å"}, "guest_off_that_site_A": 2.22, "guest_to_neighbours_A": {"Ir": [2.23]}, "largest_move_of_the_host_A": 0.18, "guest_Bader_charge_e": -0.45, "change_in_work_function_eV": 0.45, "segregation_energy_eV": -5.34}, "change_in_work_of_separation_eV_per_guest": {"r²SCAN": -4.22, "PBEsol": -3.65, "RPBE": -4.09}, "at_this_coverage": {"r²SCAN": {"J_m2": -0.77, "percent_of_the_clean_work": -18.5}}, "agreement": "The methods agree on the sign. In r²SCAN, PBEsol and RPBE it lowers the work of separation of the boundary. They span 0.57 eV, or 14% of the largest."}, "with_the_guest_left_where_that_cut_finds_it": "the same form"}, "structure": {"about": "The lowest form at the boundary, relaxed in r²SCAN, in Å, from the guest outwards. The boundary is normal to z.", "cell": [[8.467, 5.185, 0.0], [-8.467, 5.185, 0.0], [0.0, 0.0, 24.784]], "atoms": "Cl 0.00 0.00 0.00; Al -0.26 0.18 2.22; Ir 2.16 -0.72 0.89; Ir -0.24 -2.40 -0.57; Ir -2.62 -0.70 0.89; Ir 1.99 1.12 -1.75; Al 1.96 1.95 0.82; Ir -0.20 2.89 -0.55; Al 1.93 -1.48 -1.70; Ir -0.20 -0.67 -2.99; Ir -2.35 1.12 -1.71; Al -2.35 1.92 0.80; Al -2.33 -1.45 -1.66; Ir -0.21 -2.41 2.23; Al -0.20 1.92 -2.88; Ir -0.21 2.79 2.17; Al 1.89 -3.28 0.83; Ir 1.89 1.07 3.34; Al -2.31 -3.26 0.83; Al 4.06 0.24 -0.52; Al 1.90 -1.51 3.33; Ir -2.34 1.08 3.35; Al -2.33 -1.51 3.32; Al -0.21 -3.24 -2.94; Al 1.91 3.69 -1.68; Al -4.47 0.24 -0.52; Al 1.91 0.23 -4.14; Al 4.07 0.23 2.18; Al -2.31 3.69 -1.67; Ir -0.22 -0.64 4.62; Ir 4.03 -2.35 -0.54; Al -2.31 0.24 -4.13; Al -0.22 1.95 4.57; Al -0.21 -4.97 -0.52; Al -4.50 0.23 2.18; Ir -4.44 -2.35 -0.54; Ir 4.05 -0.64 -2.97; Ir 1.93 -2.37 -4.17; Ir 4.04 -2.36 2.20; Al 1.89 3.67 3.33; Ir -2.34 -2.37 -4.16; Al 4.02 1.96 -2.93; Ir -4.45 -0.64 -2.97; Ir 1.90 2.84 -4.18; Ir -0.20 4.55 -2.97; Al -0.22 -4.99 2.16; Al -2.32 3.67 3.32; Ir -0.20 1.11 -5.38; Ir -4.47 -2.38 2.22; Ir -2.31 2.83 -4.17; Al -0.21 -1.49 -5.36; Al -0.22 -3.24 4.59; Al -4.41 1.95 -2.92; Al 1.90 0.23 5.79; Ir 4.02 -0.64 4.62; Ir 6.13 -0.66 0.84; Al -2.33 0.23 5.79; Al 4.01 1.95 4.58; Ir -4.45 -0.64 4.62; Ir 6.14 1.09 -1.72; Ir -0.21 4.55 4.61; Al -0.20 3.69 -5.38; Ir 1.90 -2.36 5.81; Al -4.45 1.95 4.58; Ir -6.59 -0.66 0.84; Ir -2.33 -2.37 5.81; Ir 1.90 2.82 5.81; Ir -0.20 -4.08 -5.38; Ir 4.02 1.10 -5.38; Ir -6.55 1.10 -1.72; Ir -2.33 2.82 5.81; Al 4.04 -1.49 -5.38; Ir 1.91 -0.62 -6.59; Ir -2.32 -0.62 -6.59; Ir -4.43 1.10 -5.38; Ir 6.13 1.07 3.37; Ir -0.22 1.10 7.02; Al -4.44 -1.49 -5.38; Al 1.91 1.97 -6.60; Al -0.22 -1.50 7.03; Al -2.32 1.97 -6.60; Al 6.15 0.24 -4.15; Ir -6.56 1.07 3.38; Al 1.91 -3.22 -6.60; Al -2.33 -3.22 -6.60; Al -6.55 0.24 -4.15; Al -0.21 0.25 -7.82; Al -0.21 3.69 7.03; Ir -0.21 -4.09 7.03; Ir -0.21 -2.35 -7.79; Ir 4.02 1.10 7.03; Al 4.02 -1.50 7.03; Ir -0.21 2.84 -7.80; Ir -4.45 1.10 7.03; Al 6.13 0.23 5.80; Al -4.45 -1.49 7.03; Ir 1.90 -0.62 8.24; Ir -2.33 -0.62 8.24; Al 1.90 1.96 8.25; Al -6.56 0.23 5.80; Al -2.33 1.96 8.25; Al 4.02 0.25 -7.82; Al -4.44 0.25 -7.82; Ir 6.15 -0.62 -6.60; Al 1.90 -3.22 8.26; Ir 4.03 -2.35 -7.80; Al -2.33 -3.22 8.25; Al -0.21 -4.93 -7.83; Ir -4.44 -2.35 -7.80; Ir 1.91 1.12 -9.05; Ir -6.56 -0.62 -6.61; Al 1.91 -1.48 -9.07; Ir -2.32 1.12 -9.05; Al -0.21 0.25 9.47; Al -2.32 -1.48 -9.07; Ir -0.21 -2.35 9.45; Ir -0.21 2.84 9.44; Al 1.91 3.70 -9.07; Al -2.32 3.70 -9.07; Ir -0.21 -0.60 -10.20; Al 4.02 0.25 9.47; Ir 6.14 -0.63 8.25; Al -0.21 2.01 -10.23; Al -4.45 0.25 9.47; Ir 4.02 -2.35 9.44; Ir -6.56 -0.62 8.25; Al -0.21 -4.94 9.48; Ir -4.45 -2.35 9.44; Al -0.21 -3.18 -10.23; Ir 1.91 1.12 10.70; Ir 4.02 -0.60 -10.20; Ir 6.14 1.12 -9.05; Al 1.91 -1.48 10.73; Ir -2.33 1.12 10.70; Al -2.33 -1.48 10.73; Ir -4.44 -0.60 -10.20; Al 4.02 2.00 -10.23; Ir -0.21 4.58 -10.20; Ir -6.56 1.12 -9.05; Al -4.44 2.01 -10.23; Al 1.91 3.70 10.73; Al -2.33 3.70 10.73; Al 1.91 0.29 -11.57; Al -2.33 0.29 -11.57; Ir -0.21 -0.60 11.85; Ir 1.91 -2.30 -11.57; Ir -2.33 -2.30 -11.57; Al -0.21 2.01 11.88; Ir 1.91 2.88 -11.57; Ir -2.33 2.88 -11.57; Al -0.21 -3.18 11.88; Ir 6.14 1.12 10.70; Ir 4.02 -0.60 11.85; Ir -6.56 1.12 10.70; Ir -4.44 -0.60 11.85; Al 4.02 2.00 11.88; Ir -0.21 4.58 11.85; Al -4.44 2.01 11.88; Al 6.14 0.29 -11.57; Al -6.56 0.29 -11.57"}, "run_times": ["relaxations with the learned potential PET-MAD, which propose the guest's sites, 3 runs (128 to 160 atoms): 36 to 222 s each on 16 vCPUs (AMD EPYC, Intel Xeon).", "r²SCAN relaxation, 8 runs (128 to 160 atoms): 139 to 555 s each on 8 vCPUs (AMD EPYC, Intel Xeon).", "r²SCAN single point, with a search for lower electronic states, in the DFT code (128 atoms): 34 s on one H200.", "r²SCAN single point, with a search for lower electronic states, in the DFT code, 6 runs (128 to 160 atoms): 317 to 1,239 s each on 16 vCPUs (AMD EPYC).", "PBEsol stresses of the perfect crystal, for its lattice, in the DFT code (2 atoms): 8 s on 16 vCPUs (AMD EPYC).", "PBEsol single point, with a search for lower electronic states, in the DFT code, 2 runs (128 to 160 atoms): 86 to 387 s each on 16 vCPUs (AMD EPYC).", "PBEsol single point, with a search for lower electronic states, in the DFT code, 3 runs (128 to 160 atoms): 17 to 39 s each on one H200.", "RPBE stresses of the perfect crystal, for its lattice, in the DFT code (2 atoms): 8 s on 16 vCPUs (AMD EPYC).", "RPBE single point, with a search for lower electronic states, in the DFT code, 2 runs (128 to 160 atoms): 104 to 390 s each on 16 vCPUs (AMD EPYC, Intel Xeon).", "RPBE single point, with a search for lower electronic states, in the DFT code, 4 runs (128 to 160 atoms): 19 to 26 s each on one H200.", "r²SCAN single point, with a search for lower electronic states, in the DFT code, 5 runs (128 to 432 atoms): 43 to 93 s each on one H100.", "r²SCAN relaxation, 2 runs (160 atoms): 16 to 20 s each on one H200.", "r²SCAN relaxation, 3 runs (160 atoms): 426 to 634 s each on 16 vCPUs (AMD EPYC).", "PBEsol single point, with a search for lower electronic states, in the DFT code (160 atoms): 28 s on one H100.", "r²SCAN relaxation (432 atoms): 20 s on one H100."]}